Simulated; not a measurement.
{"series": "Ions by the loss of X from Rh(cod)X, in the gas", "what_changes": "the ligand X", "about": "These values are gathered from the members' own records, and the series may have further members that aren't given here. A pair of members is compared in the methods that have both. The methods disagree on it if two put it in opposite orders, each by more than any stated margin, and it's otherwise too close to tell if one is within that margin. Signs are counted likewise. A percentage is null where the mean size is within the margin. Agreement between methods doesn't show that they're right.", "quantities": [{"quantity": "the threshold at 0 K of dissociative attachment, with the electron on what is lost, in eV", "methods_and_checks": ["A threshold is the least energy that an electron has to bring for the parts at rest, with no barrier or resonance calculated, and a negative one means that the step gives out energy. Single points in PySCF, in a triple-zeta basis with diffuse functions (quadruple zeta for CCSD(T)), on ωB97X-D3(BJ) structures, with a shared spin–orbit shift and, unless the value is vertical, zero-point energy. A member may never have been made. Each ion has the lowest form that any start reached. Other isomers weren't searched for, and may lie lower. Thresholds of attachment aren't checked against measurements."], "members": [{"member": "e⁻ + RhCp(cod) → Rh(cod) + Cp⁻ (X = Cp)", "ωB97M-V": 2.15, "PBE0-D3(BJ)": 2.14, "r²SCAN-D4": 2.2, "B2GP-PLYP-D3(BJ)": 2.47}, {"member": "e⁻ + Rh(MeCp)(cod) → Rh(cod) + MeCp⁻ (X = MeCp, methylcyclopentadienyl)", "ωB97M-V": 2.31, "PBE0-D3(BJ)": 2.29, "r²SCAN-D4": 2.34, "B2GP-PLYP-D3(BJ)": 2.65}, {"member": "e⁻ + Rh(EtCp)(cod) → Rh(cod) + EtCp⁻ (X = EtCp, ethylcyclopentadienyl)", "ωB97M-V": 2.29, "PBE0-D3(BJ)": 2.26, "r²SCAN-D4": 2.3, "B2GP-PLYP-D3(BJ)": 2.62}, {"member": "e⁻ + Rh(C5Me5)(cod) → Rh(cod) + C5Me5⁻ (X = C5Me5, pentamethylcyclopentadienyl)", "ωB97M-V": 2.69, "PBE0-D3(BJ)": 2.63, "r²SCAN-D4": 2.66, "B2GP-PLYP-D3(BJ)": 3.14}, {"member": "e⁻ + Rh(acac)(cod) → Rh(cod) + acac⁻ (X = acac, acetylacetonato)", "ωB97M-V": 1.57, "PBE0-D3(BJ)": 1.54, "r²SCAN-D4": 1.71, "B2GP-PLYP-D3(BJ)": 1.7}, {"member": "e⁻ + Rh(hfac)(cod) → Rh(cod) + hfac⁻ (X = hfac, hexafluoroacetylacetonato)", "ωB97M-V": 0.7, "PBE0-D3(BJ)": 0.67, "r²SCAN-D4": 0.82, "B2GP-PLYP-D3(BJ)": 0.81}, {"member": "e⁻ + Rh(Me-amd)(cod) → Rh(cod) + Me-amd⁻ (X = Me-amd, N,N'-dimethylacetamidinato)", "ωB97M-V": 2.13, "PBE0-D3(BJ)": 2.16, "r²SCAN-D4": 2.24, "B2GP-PLYP-D3(BJ)": 2.37}], "agreement": {"margin": 0.05, "all methods": {"on_each_member's_sign": {"agree": 7, "disagree": 0}, "on_each_pair's_order": {"agree": 19, "disagree": 0, "too_close_to_tell": 2}}, "PBE0-D3(BJ) against ωB97M-V": {"on_each_member's_sign": {"agree": 7, "disagree": 0}, "on_each_pair's_order": {"agree": 19, "disagree": 0, "too_close_to_tell": 2}, "mean_difference": -0.0214, "mean_absolute_difference_as_percent_of_the_mean_size": 1.5, "mean_absolute_difference_in_changes_between_members_as_percent_of_their_mean_size": 4.2}, "r²SCAN-D4 against ωB97M-V": {"on_each_member's_sign": {"agree": 7, "disagree": 0}, "on_each_pair's_order": {"agree": 19, "disagree": 0, "too_close_to_tell": 2}, "mean_difference": 0.0614, "mean_absolute_difference_as_percent_of_the_mean_size": 3.5, "mean_absolute_difference_in_changes_between_members_as_percent_of_their_mean_size": 10.6}, "B2GP-PLYP-D3(BJ) against ωB97M-V": {"on_each_member's_sign": {"agree": 7, "disagree": 0}, "on_each_pair's_order": {"agree": 19, "disagree": 0, "too_close_to_tell": 2}, "mean_difference": 0.274, "mean_absolute_difference_as_percent_of_the_mean_size": 13.9, "mean_absolute_difference_in_changes_between_members_as_percent_of_their_mean_size": 20.1}}}, {"quantity": "the threshold at 0 K of dissociative ionisation, in eV", "methods_and_checks": ["A threshold is the least energy that an electron has to bring for the parts at rest, with no barrier or resonance calculated, and a negative one means that the step gives out energy. Single points in PySCF, in a triple-zeta basis with diffuse functions (quadruple zeta for CCSD(T)), on ωB97X-D3(BJ) structures, with a shared spin–orbit shift and, unless the value is vertical, zero-point energy. A member may never have been made. Each ion has the lowest form that any start reached. Other isomers weren't searched for, and may lie lower. The check that follows covers only the members that are marked as within it. On 16 measured thresholds of dissociative ionisation (of halomethanes, three hydrides and three carbonyls), ωB97M-V is off by a mean of 0.25 eV (2.1%), which passes the limit of 3% that was set beforehand, as do its trends."], "members": [{"member": "e⁻ + RhCp(cod) → Rh(cod)⁺ + Cp + 2 e⁻ (X = Cp)", "ωB97M-V": 9.88, "PBE0-D3(BJ)": 9.79, "r²SCAN-D4": 9.8, "B2GP-PLYP-D3(BJ)": 10.25}, {"member": "e⁻ + Rh(MeCp)(cod) → Rh(cod)⁺ + MeCp + 2 e⁻ (X = MeCp, methylcyclopentadienyl)", "ωB97M-V": 9.86, "PBE0-D3(BJ)": 9.75, "r²SCAN-D4": 9.75, "B2GP-PLYP-D3(BJ)": 10.25}, {"member": "e⁻ + Rh(EtCp)(cod) → Rh(cod)⁺ + EtCp + 2 e⁻ (X = EtCp, ethylcyclopentadienyl)", "ωB97M-V": 9.9, "PBE0-D3(BJ)": 9.79, "r²SCAN-D4": 9.78, "B2GP-PLYP-D3(BJ)": 10.3}, {"member": "e⁻ + Rh(C5Me5)(cod) → Rh(cod)⁺ + C5Me5 + 2 e⁻ (X = C5Me5, pentamethylcyclopentadienyl)", "ωB97M-V": 9.91, "PBE0-D3(BJ)": 9.75, "r²SCAN-D4": 9.72, "B2GP-PLYP-D3(BJ)": 10.4}, {"member": "e⁻ + Rh(acac)(cod) → Rh(cod)⁺ + acac + 2 e⁻ (X = acac, acetylacetonato)", "ωB97M-V": 10.24, "PBE0-D3(BJ)": 10.14, "r²SCAN-D4": 10.33, "B2GP-PLYP-D3(BJ)": 10.46}, {"member": "e⁻ + Rh(hfac)(cod) → Rh(cod)⁺ + hfac + 2 e⁻ (X = hfac, hexafluoroacetylacetonato)", "ωB97M-V": 10.65, "PBE0-D3(BJ)": 10.57, "r²SCAN-D4": 10.75, "B2GP-PLYP-D3(BJ)": 10.93}, {"member": "e⁻ + Rh(Me-amd)(cod) → Rh(cod)⁺ + Me-amd + 2 e⁻ (X = Me-amd, N,N'-dimethylacetamidinato)", "ωB97M-V": 9.76, "PBE0-D3(BJ)": 9.64, "r²SCAN-D4": 9.72, "B2GP-PLYP-D3(BJ)": 10.09}], "agreement": {"margin": 0.05, "all methods": {"on_each_member's_sign": {"agree": 7, "disagree": 0}, "on_each_pair's_order": {"agree": 13, "disagree": 2, "too_close_to_tell": 6}}, "PBE0-D3(BJ) against ωB97M-V": {"on_each_member's_sign": {"agree": 7, "disagree": 0}, "on_each_pair's_order": {"agree": 15, "disagree": 0, "too_close_to_tell": 6}, "mean_difference": -0.11, "mean_absolute_difference_as_percent_of_the_mean_size": 1.1, "mean_absolute_difference_in_changes_between_members_as_percent_of_their_mean_size": 9.0}, "r²SCAN-D4 against ωB97M-V": {"on_each_member's_sign": {"agree": 7, "disagree": 0}, "on_each_pair's_order": {"agree": 13, "disagree": 0, "too_close_to_tell": 8}, "mean_difference": -0.05, "mean_absolute_difference_as_percent_of_the_mean_size": 1.0, "mean_absolute_difference_in_changes_between_members_as_percent_of_their_mean_size": 39.3}, "B2GP-PLYP-D3(BJ) against ωB97M-V": {"on_each_member's_sign": {"agree": 7, "disagree": 0}, "on_each_pair's_order": {"agree": 15, "disagree": 0, "too_close_to_tell": 6}, "mean_difference": 0.354, "mean_absolute_difference_as_percent_of_the_mean_size": 3.5, "mean_absolute_difference_in_changes_between_members_as_percent_of_their_mean_size": 32.1}}}, {"quantity": "the threshold at 0 K of dissociative attachment, with the electron on what remains, in eV", "methods_and_checks": ["A threshold is the least energy that an electron has to bring for the parts at rest, with no barrier or resonance calculated, and a negative one means that the step gives out energy. Single points in PySCF, in a triple-zeta basis with diffuse functions (quadruple zeta for CCSD(T)), on ωB97X-D3(BJ) structures, with a shared spin–orbit shift and, unless the value is vertical, zero-point energy. A member may never have been made. Each ion has the lowest form that any start reached. Other isomers weren't searched for, and may lie lower. Thresholds of attachment aren't checked against measurements."], "members": [{"member": "e⁻ + RhCp(cod) → Rh(cod)⁻ + Cp (X = Cp)", "note": "The methods disagree on the spin of Rh(cod)⁻: the triplet is lower in PBE0-D3(BJ) and r²SCAN-D4, by up to 0.18 eV. The relaxed Rh(cod)⁻ is taken as the singlet in every method.", "ωB97M-V": 3.91, "PBE0-D3(BJ)": 3.89, "r²SCAN-D4": 3.79, "B2GP-PLYP-D3(BJ)": 4.01}, {"member": "e⁻ + Rh(MeCp)(cod) → Rh(cod)⁻ + MeCp (X = MeCp, methylcyclopentadienyl)", "note": "The methods disagree on the spin of Rh(cod)⁻: the triplet is lower in PBE0-D3(BJ) and r²SCAN-D4, by up to 0.18 eV. The relaxed Rh(cod)⁻ is taken as the singlet in every method.", "ωB97M-V": 3.89, "PBE0-D3(BJ)": 3.85, "r²SCAN-D4": 3.74, "B2GP-PLYP-D3(BJ)": 4.01}, {"member": "e⁻ + Rh(EtCp)(cod) → Rh(cod)⁻ + EtCp (X = EtCp, ethylcyclopentadienyl)", "note": "The methods disagree on the spin of Rh(cod)⁻: the triplet is lower in PBE0-D3(BJ) and r²SCAN-D4, by up to 0.18 eV. The relaxed Rh(cod)⁻ is taken as the singlet in every method.", "ωB97M-V": 3.93, "PBE0-D3(BJ)": 3.89, "r²SCAN-D4": 3.77, "B2GP-PLYP-D3(BJ)": 4.05}, {"member": "e⁻ + Rh(C5Me5)(cod) → Rh(cod)⁻ + C5Me5 (X = C5Me5, pentamethylcyclopentadienyl)", "note": "The methods disagree on the spin of Rh(cod)⁻: the triplet is lower in PBE0-D3(BJ) and r²SCAN-D4, by up to 0.18 eV. The relaxed Rh(cod)⁻ is taken as the singlet in every method.", "ωB97M-V": 3.93, "PBE0-D3(BJ)": 3.85, "r²SCAN-D4": 3.71, "B2GP-PLYP-D3(BJ)": 4.16}, {"member": "e⁻ + Rh(acac)(cod) → Rh(cod)⁻ + acac (X = acac, acetylacetonato)", "note": "The methods disagree on the spin of Rh(cod)⁻: the triplet is lower in PBE0-D3(BJ) and r²SCAN-D4, by up to 0.18 eV. The relaxed Rh(cod)⁻ is taken as the singlet in every method.", "ωB97M-V": 4.26, "PBE0-D3(BJ)": 4.24, "r²SCAN-D4": 4.32, "B2GP-PLYP-D3(BJ)": 4.21}, {"member": "e⁻ + Rh(hfac)(cod) → Rh(cod)⁻ + hfac (X = hfac, hexafluoroacetylacetonato)", "note": "The methods disagree on the spin of Rh(cod)⁻: the triplet is lower in PBE0-D3(BJ) and r²SCAN-D4, by up to 0.18 eV. The relaxed Rh(cod)⁻ is taken as the singlet in every method.", "ωB97M-V": 4.68, "PBE0-D3(BJ)": 4.67, "r²SCAN-D4": 4.74, "B2GP-PLYP-D3(BJ)": 4.68}, {"member": "e⁻ + Rh(Me-amd)(cod) → Rh(cod)⁻ + Me-amd (X = Me-amd, N,N'-dimethylacetamidinato)", "note": "The methods disagree on the spin of Rh(cod)⁻: the triplet is lower in PBE0-D3(BJ) and r²SCAN-D4, by up to 0.18 eV. The relaxed Rh(cod)⁻ is taken as the singlet in every method.", "ωB97M-V": 3.79, "PBE0-D3(BJ)": 3.75, "r²SCAN-D4": 3.71, "B2GP-PLYP-D3(BJ)": 3.84}], "agreement": {"margin": 0.05, "all methods": {"on_each_member's_sign": {"agree": 7, "disagree": 0}, "on_each_pair's_order": {"agree": 12, "disagree": 2, "too_close_to_tell": 7}}, "PBE0-D3(BJ) against ωB97M-V": {"on_each_member's_sign": {"agree": 7, "disagree": 0}, "on_each_pair's_order": {"agree": 15, "disagree": 0, "too_close_to_tell": 6}, "mean_difference": -0.0357, "mean_absolute_difference_as_percent_of_the_mean_size": 0.9, "mean_absolute_difference_in_changes_between_members_as_percent_of_their_mean_size": 7.9}, "r²SCAN-D4 against ωB97M-V": {"on_each_member's_sign": {"agree": 7, "disagree": 0}, "on_each_pair's_order": {"agree": 13, "disagree": 0, "too_close_to_tell": 8}, "mean_difference": -0.0871, "mean_absolute_difference_as_percent_of_the_mean_size": 3.0, "mean_absolute_difference_in_changes_between_members_as_percent_of_their_mean_size": 39.4}, "B2GP-PLYP-D3(BJ) against ωB97M-V": {"on_each_member's_sign": {"agree": 7, "disagree": 0}, "on_each_pair's_order": {"agree": 14, "disagree": 0, "too_close_to_tell": 7}, "mean_difference": 0.0814, "mean_absolute_difference_as_percent_of_the_mean_size": 2.4, "mean_absolute_difference_in_changes_between_members_as_percent_of_their_mean_size": 33.5}}}]}